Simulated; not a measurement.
{"subject": "Diffusion of one Ga adatom on monolayer MoTe₂", "series": ["Adatoms on monolayer MoTe₂, in which the adatom changes", "Ga adatoms on free-standing monolayers, in which the monolayer changes"], "substrate": "The cell has Mo₁₆Te₃₂ and one adatom, in 14.16 × 14.16 Å at 60°, and is 19.1 Å high. The sheet is free-standing, with no atom held, and its unstrained r²SCAN+rVV10 lattice constant is 3.540 Å. The clean slab was relaxed in each semilocal method, also from one random shake, which found nothing lower by over 0.02 eV.", "method": {"r²SCAN+rVV10": "Plane-wave PAW in the DFT code, with a cutoff of 450 eV (the middle of a smooth one), 2 × 2 k-points centred on Γ, Gaussian smearing of 0.01 eV extrapolated to zero, and a dipole correction. Spin is collinear, with a free moment. Each site and saddle is converged to 0.03 eV/Å on DFT's own forces, and each saddle's DFT curvature along its path is negative or nearly zero, unless a doubt says otherwise. Forces had an SCF tolerance of 1e-6 eV an atom, which is looser than the default. Each energy had the default, and the program's search for lower electronic states.", "rev-vdW-DF2": "Converged in the same way at its own lattice constant (-0.0%), with a cutoff of 420 eV. Its points began at r²SCAN+rVV10's, and it had no search of its own for other sites or paths.", "PBEsol": "Converged in the same way at its own lattice constant (-1.4%), with a cutoff of 420 eV. Its points began at r²SCAN+rVV10's, and it had no search of its own for other sites or paths.", "HSE06+D3(BJ)": "Single points on r²SCAN+rVV10's structures, at 420 eV, with the search for lower electronic states. D3 has its published weights, under which its coefficients can jump along a path, so the barriers are HSE06's without it. Only each route's highest saddle was repeated.", "search": "The learned potential PET-MAD-S v1.6.0, corrected to this case's 55 r²SCAN+rVV10 points, proposed the structures. From 8 unlike places it found 1 site and traced 1 path between sites. Exchange with the surface's atoms isn't covered. Every energy here is DFT's, but which sites a saddle joins, and the stability of each point in other directions, rest on that corrected potential.", "left_out": "The energies have no zero-point or thermal part, and no spin–orbit coupling. The cell is neutral, and the surface has no defects but those named."}, "known_errors": ["Against 87 measured barriers on flat faces, mostly of metals, r²SCAN+rVV10's median error is 26% (0.08 eV), more often too high than too low, which misses our mark of 20%. Between cases that share an adatom or a substrate and differ by over 0.1 eV, it has the right order in 169 of 186 pairs, with a mean error of 47% of the mean difference. The measurements have errors too, and those of different laboratories sometimes differ severalfold. Only 9 of them aren't on metals (Ge(001), Si(001), TiO2(110), graphene), and there the median error is 31% (0.09 eV), or 26% in PBEsol.", "Against 26 measured adsorption energies of metal atoms, nearly all on metals, r²SCAN+rVV10's median error is 26% (0.53 eV; always guessing the measured median gives 15%), and it binds too strongly in 21. That misses our mark of 10%.", "A harder search from other starts, begun on another potential, was made for 10 random cases of this sort. It changed 1 of 8 barriers by over 0.03 eV (+0.03 eV), and 1 more had a value in only one of the searches. Rearranged structures are only met by chance, and it met one over 0.1 eV below the usual search's lowest in none of those cases. In one its lowest site was 0.4 eV (15%) higher.", "In 5 random cases on sheets, a wider cell changed barriers by a mean of 0.01 eV (2% of their mean size) and at most 0.02 eV, and adsorption energies by a mean of 0.03 eV (1% of their mean size) and at most 0.08 eV. In 1 case the larger cell gave no barrier."], "meanings": "An adsorption energy is from the clean slab and the free atom, and is negative where the atom binds. A barrier for hopping is the highest saddle on the lowest route that was found from the adatom's lowest site to a copy of it, less that site's energy. A structure counts as rearranged, and not as a site, if an atom of the slab has left its place, or if the adatom lies over 2 Å below where it would touch the slab from above (by covalent radii).", "doubts": ["Some of these results are doubtful; see the notes after them."], "energies_eV": {"barrier for hopping, in the easiest direction": {"r²SCAN+rVV10": 0.253, "rev-vdW-DF2": 0.137, "PBEsol": 0.211, "HSE06": 0.385}, "adsorption energy": {"r²SCAN+rVV10": -1.372, "rev-vdW-DF2": -1.258, "PBEsol": -1.462, "HSE06+D3(BJ)": -1.742}}, "agreement_between_methods": ["The barrier for hopping spans 0.248 eV among these 4 methods, or 101% of their mean size.", "The adsorption energy spans 0.484 eV among these 4 methods, or 33% of their mean size.", "They agree on the sign of each energy that more than one of them gives."], "rates_per_second": {"about": "At 25, 100, 250 and 400 °C, for crossing one copy of that saddle from the site that its barrier counts from, by transition-state theory with no tunnelling or recrossing. Every method takes r²SCAN+rVV10's prefactors, which treat the adatom alone, on a held slab, as a quantum harmonic oscillator. The prefactors haven't been checked against measurements, and an error of 0.1 eV in a barrier changes a rate 49-fold at 25 °C and 5.6-fold at 400 °C.", "hopping, in the easiest direction": {"prefactor": "4.9e12, 4.9e12, 4.9e12, 4.9e12 (from vibrations of 2.4, 2.5 and 3.3 THz at the site, and 1.4 and 3.0 THz across the saddle)", "note": "The barrier is under 3 kT from 400 °C in rev-vdW-DF2. The motion is then no longer by separate hops, and the rate is only a scale.", "r²SCAN+rVV10": "2.6e8, 1.9e9, 1.8e10, 6.2e10", "rev-vdW-DF2": "2.4e10, 6.9e10, 2.3e11, 4.6e11", "PBEsol": "1.3e9, 6.9e9, 4.5e10, 1.3e11", "HSE06": "1.5e6, 3.1e7, 9.6e8, 6.4e9", "fastest_over_slowest": "1.6e4, 2.2e3, 2.4e2, 72"}}, "routes_in_r²SCAN+rVV10": {"barrier for hopping, in the easiest direction": "Routes of this height span the whole plane. On the corrected potential one of them has 1 move, of 3.5 Å, and advances by (-1.8, -3.1) Å."}, "sites_and_saddles_in_r²SCAN+rVV10": {"lowest site": {"place": "the site above Mo", "nearest_neighbours_A": "2 Te at 2.90, 1 Te at 2.96", "height_over_the_clean_slab's_outermost_atom_A": 2.0, "most_displaced_atom_of_the_slab": "Mo, by 0.20 Å", "adatom's_Bader_charge_e": 0.46, "adatom's_Hirshfeld_moment_muB": 0.01, "cell's_moment_muB": 1.0, "highest_filled_and_lowest_empty_level_at_the_sampled_k_points_from_the_vacuum_eV": {"r²SCAN+rVV10": [-3.98, -3.57], "HSE06+D3(BJ)": [-4.29, -3.37]}, "atoms_around_the_adatom_A": "Ga 0.00 0.00 0.00; Te 0.02 -2.03 -2.07; Te -1.75 1.04 -2.07; Te 1.95 1.13 -1.92; Mo 0.23 0.14 -3.75; Te -3.53 -2.04 -1.97"}, "saddle of the hop": {"energy_over_the_lowest_site_eV": 0.253, "place": "a hexagon's centre", "nearest_neighbours_A": "2 Te at 3.05, 1 Te at 3.09", "height_over_the_clean_slab's_outermost_atom_A": 2.31, "most_displaced_atom_of_the_slab": "Te, by 0.03 Å", "adatom's_Bader_charge_e": 0.39, "adatom's_Hirshfeld_moment_muB": 0.23, "cell's_moment_muB": 1.0, "highest_filled_and_lowest_empty_level_at_the_sampled_k_points_from_the_vacuum_eV": {"r²SCAN+rVV10": [-3.77, -3.64], "HSE06+D3(BJ)": [-3.8, -3.4]}, "adatom's_rough_share_of_the_motion_along_the_path": 0.86, "atoms_around_the_adatom_A": "Ga 0.00 0.00 0.00; Te -1.70 -1.04 -2.30; Te 0.05 2.00 -2.30; Te 1.80 -1.04 -2.28; Mo -1.73 1.00 -4.09; Mo 0.06 -2.07 -4.09; Mo 1.82 0.99 -4.09"}}, "clean_surface": {"band_edges_on_a_Γ_centred_3x3_mesh_from_the_vacuum_eV": {"r²SCAN+rVV10": [-5.07, -3.9], "HSE06+D3(BJ)": [-5.21, -3.7]}, "the_same_at_the_k_points_of_the_adatom's_runs,_which_can_miss_the_edges": {"r²SCAN+rVV10": [-5.17, -3.78], "HSE06+D3(BJ)": [-5.31, -3.57]}}, "free_atom": {"moment_muB": {"r²SCAN+rVV10": 1.0, "rev-vdW-DF2": 1.0, "PBEsol": 1.0, "HSE06+D3(BJ)": 1.0}}, "notes_on_the_results": {"doubts": ["For the lowest site, the program warned in HSE06+D3(BJ) that D3's coefficients switch near this geometry, which affects the adsorption energy."]}, "run_times": ["r²SCAN+rVV10 scan of a sheet's lattice constant in the DFT code (3 atoms): 17 s on 8 vCPUs (AMD EPYC).", "r²SCAN+rVV10 relaxation of a clean slab (48 atoms): 219 s on 16 vCPUs (AMD EPYC).", "search for sites and paths on the learned potential PET-MAD-S v1.6.0 (49 atoms): 39 s on 8 vCPUs (Intel Xeon).", "r²SCAN+rVV10 single points that steer the search in the DFT code, 5 runs (49 atoms): 10 to 20 s each on one H100.", "search for sites and paths on the learned potential PET-MAD-S v1.6.0, corrected to the DFT points so far, 5 runs (49 atoms): 84 to 334 s each on 8 vCPUs (AMD EPYC, Intel Xeon).", "r²SCAN+rVV10 points that settle a minimum, and its search for lower states, in the DFT code, 2 runs (49 atoms): 51 to 141 s each on one H100.", "r²SCAN+rVV10 points that settle a saddle, and its search for lower states, in the DFT code, 3 runs (49 atoms): 57 to 205 s each on one H100.", "r²SCAN+rVV10 single point of a clean slab, with the search for lower states, in the DFT code (48 atoms): 441 s on 16 vCPUs (Intel Xeon).", "r²SCAN+rVV10 states of a free atom in the DFT code (1 atoms): 423 s on 8 vCPUs (Intel Xeon).", "r²SCAN+rVV10 single point of a clean slab, for its band edges, in the DFT code (48 atoms): 10 s on 32 vCPUs (Intel Xeon).", "r²SCAN+rVV10 single points for the adatom's vibrations in the DFT code, 2 runs (49 atoms): 26 to 34 s each on one H100.", "rev-vdW-DF2 scan of a sheet's lattice constant in the DFT code (3 atoms): 22 s on 8 vCPUs (AMD EPYC).", "rev-vdW-DF2 relaxation of a clean slab, 2 runs (48 atoms): 20 to 241 s each on 16 vCPUs (Intel Xeon 6975P-C, Intel Xeon Platinum 8488C).", "rev-vdW-DF2 single point of a clean slab, with the search for lower states, in the DFT code (48 atoms): 79 s on 16 vCPUs (AMD EPYC).", "rev-vdW-DF2 states of a free atom in the DFT code (1 atoms): 117 s on 8 vCPUs (AMD EPYC).", "rev-vdW-DF2 points that settle a saddle, and its search for lower states, in the DFT code (49 atoms): 34 s on one H100.", "rev-vdW-DF2 points that settle a minimum, and its search for lower states, in the DFT code (49 atoms): 43 s on one H100.", "PBEsol scan of a sheet's lattice constant in the DFT code (3 atoms): 17 s on 8 vCPUs (AMD EPYC).", "PBEsol relaxation of a clean slab, 2 runs (48 atoms): 15 to 191 s each on 16 vCPUs (AMD EPYC, Intel Xeon).", "PBEsol single point of a clean slab, with the search for lower states, in the DFT code (48 atoms): 82 s on 16 vCPUs (Intel Xeon).", "PBEsol states of a free atom in the DFT code (1 atoms): 41 s on 8 vCPUs (AMD EPYC).", "PBEsol points that settle a saddle, and its search for lower states, in the DFT code (49 atoms): 44 s on one H100.", "PBEsol points that settle a minimum, and its search for lower states, in the DFT code (49 atoms): 57 s on one H100.", "HSE06+D3(BJ) single point of a clean slab, with the search for lower states, in the DFT code (48 atoms): 46 s on one H100.", "HSE06+D3(BJ) states of a free atom in the DFT code (1 atoms): 130 s on 8 vCPUs (Intel Xeon).", "HSE06+D3(BJ) single point of a clean slab, for its band edges, in the DFT code (48 atoms): 9 s on one H100.", "HSE06+D3(BJ) single points, with the search for lower states, in the DFT code (49 atoms): 265 s on one H100."]}